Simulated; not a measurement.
{"formula": "ZnInF3", "space_group": "Cmcm", "property": "Bader charges", "method": {"name": "r²SCAN+rVV10, with Bader's analysis of the density", "program": "our DFT code", "known_error": "In our tests on over 100 crystals, our DFT code's and VASP's mean charges of an element differed by 0.01 e in the median, and by about 0.3 e at most, in perchlorates, where our DFT code's match a calculation with all the electrons."}, "notes": ["A Bader charge is not an oxidation state: in a salt it's usually smaller, and in an alloy it also counts how the atoms share the space.", "Our own script averages the atoms' charges, and gives any maximum of the density on a bond between two like atoms of a non-metal or metalloid to those atoms."], "caution": "The crystal's structure or ground state is in some doubt; see the notes after the results.", "values": {"mean_charges_e": {"Zn": 1.51, "In": 0.89, "F": -0.8}, "mean_basin_volumes_Å3": {"Zn": 8.5, "In": 23.7, "F": 13.4}}, "structure": {"cell": {"a": 3.033, "b": 12.036, "c": 7.933}, "sites": [["Zn", "4a", 0, 0, 0], ["In", "4c", 0, 0.2834, 0.25], ["F", "4c", 0, 0.9673, 0.25], ["F", "8f", 0, 0.3876, 0.514]], "relaxed_in": "r²SCAN+rVV10", "starting_structure": "a calculated one from the Alexandria database"}, "ground_state": {"method": "r²SCAN+rVV10", "program": "our DFT code", "energy_above_hull_meV_per_atom": 62, "magnetic_order": "none"}, "notes_on_the_results": {"notes": ["The remaining notes are on the crystal's structure and ground state.", "In r²SCAN+rVV10, a gap as narrow as this crystal's is often half the real one, or less."]}, "run_times": {"this_property": ["Our DFT code, r²SCAN+rVV10 single point with Bader charges (10 atoms, 270 k-points): 18 s on 4 vCPUs (AMD EPYC)."]}}